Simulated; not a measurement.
{"formula": "RaSrZrSnO6", "space_group": "F-43m", "property": "Mössbauer parameters", "of": {"nucleus": "119Sn"}, "method": {"name": "r²SCAN", "program": "dft", "known_error": "In our tests its isomer shifts missed 27 measured ones by 0.12 mm/s on average, and its splittings were typically a quarter off, and too large for tin(II)."}, "notes": ["The parameters are for atoms at rest. Velocities are for the γ ray of 23.87 keV.", "The isomer shift is against CaSnO₃ or SnO₂, from the density at the nucleus by a straight line that is fitted to the measured shifts of 27 sites. How well it ranks similar crystals hasn't been tested.", "The values leave out spin–orbit coupling.", "The remaining notes are on the crystal's structure and ground state.", "Nearly all the compounds of Ra from which the hull is built are copies of like elements' compounds, so a missing competing phase is likelier than usual.", "The gap in r²SCAN is typically 20 to 30% too narrow, by our tests."], "structure": {"cell": {"a": 8.317}, "sites": [["Ra", "4a", 0, 0, 0], ["Sr", "4b", 0.5, 0.5, 0.5], ["Zr", "4c", 0.25, 0.25, 0.25], ["Sn", "4d", 0.75, 0.75, 0.75], ["O", "24g", 0.5015, 0.25, 0.25]], "relaxed_in": "r²SCAN", "starting_structure": "a guess, made by putting other elements into another crystal's structure, with its cell estimated from like compounds, by learned potentials and a fit to DFT's volumes"}, "values": {"sites": {"Sn": {"isomer_shift_mm_per_s": 0.05, "quadrupole_splitting_mm_per_s": 0}}}, "ground_state": {"method": "r²SCAN", "program": "dft", "energy_above_hull_meV_per_atom": 27, "magnetic_order": "none"}, "notes_on_the_results": {"notes": ["By Löwdin's projections, Sn's valence shell holds 0.75 s and 1.51 p electrons. These counts move charge from anions to cations, so they compare only between sites with like neighbours, and to about 0.03 electron. In a few test crystals an s electron was worth about +3.6 mm/s of shift, and a p electron −0.4."]}, "run_times": {"this_property": ["r²SCAN single point with electric field gradients (10 atoms, 7×7×7 k-mesh): 8 s on 4 vCPUs (Intel Xeon).", "r²SCAN single point (10 atoms, 7×7×7 k-mesh): 10 s on 4 vCPUs (Intel Xeon).", "Together these used 72 vCPU-seconds."]}}